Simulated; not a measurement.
{"formula": "CsLi2TeCl", "space_group": "I4mm", "property": "spin–orbit splittings at the band edges", "method": {"name": "r²SCAN with spin–orbit coupling", "program": "dft", "known_error": "In our tests on 11 semiconductors with no atom heavier than tellurium, r²SCAN's split-off energies were typically 5% under the measured ones (in Carrier and Wei, arXiv:cond-mat/0403409), while its gaps are usually too narrow, and its spin splittings have had only one test against measurement (Sakano et al., arXiv:1205.3005)."}, "notes": ["The bands, and so the gap, were made self-consistent with spin–orbit coupling, with no atom moved.", "Coordinates of k are in the reciprocal axes of the conventional cell.", "The remaining notes are on the crystal's structure and ground state.", "The gap in r²SCAN+rVV10 is typically 20 to 30% too narrow, by our tests.", "With spin–orbit coupling a gap in r²SCAN+rVV10 is usually too narrow, so it needn't be nearer the real one than the gap without."], "structure": {"cell": {"a": 4.517, "c": 13.958}, "sites": [["Cs", "2a", 0, 0, 0], ["Li", "4b", 0, 0.5, 0.2549], ["Te", "2a", 0, 0, 0.6533], ["Cl", "2a", 0, 0, 0.3465]], "relaxed_in": "r²SCAN+rVV10", "starting_structure": "a calculated one from the Alexandria database"}, "values": {"r²SCAN_gap_without_the_coupling_eV": 3.17, "r²SCAN_gap_with_the_coupling_eV": 3.05, "valence_top_at": "zone-boundary point k = (0, 0, 1)", "conduction_bottom_at": "Γ", "valence_spin_splitting_meV": 0, "valence_spin_splitting_coefficient_α_eV_Å": "under 0.05", "conduction_spin_splitting_meV": 0, "conduction_spin_splitting_coefficient_α_eV_Å": "under 0.05"}, "ground_state": {"method": "r²SCAN+rVV10", "program": "dft", "energy_above_hull_meV_per_atom": 50, "magnetic_order": "none"}, "notes_on_the_results": {"notes": ["Without the coupling, neither edge is a threefold level that lies clear of the other bands, so no split-off energy is given.", "Spins at the valence edge: the band's two branches lie within 1 meV of each other. Near the zone-boundary point k = (0, 0, 1) they have no splitting that is linear in k, or one with a coefficient under 0.05 eV Å.", "Spins at the conduction edge: the band's two branches lie within 1 meV of each other. Near Γ they have no splitting that is linear in k, or one with a coefficient under 0.05 eV Å. The fit gives about 0.036, which is too small to be resolved here."]}, "run_times": {"this_property": ["r²SCAN single point, 2 runs (5 atoms): 5 s (75 k-points) and 9 s (256 k-points) on 4 vCPUs (Intel Xeon).", "r²SCAN single point with band energies, 2 runs (5 atoms, 75 k-points): 10 s (bands at 13 k-points) and 13 s (bands at 54 k-points) on 4 vCPUs (Intel Xeon).", "r²SCAN+SOC single point with band energies (5 atoms, 75 k-points, with a search for the band edges over many further k-points): 19 s on 16 vCPUs (Intel Xeon).", "Together these used 7.5 vCPU-minutes."]}}